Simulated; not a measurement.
{"material": "Al₀.₃₁₂₅Ga₀.₆₈₇₅As₀.₉₃₇₅P₀.₀₆₂₅/Ge on Ge(110)", "family": "junctions between semiconductors of different families", "design": {"substrate": "Ge", "face": "110", "first": "Al0.3125Ga0.6875As0.9375P0.0625", "second": "Ge"}, "junction": "Al₀.₃₁₂₅Ga₀.₆₈₇₅As₀.₉₃₇₅P₀.₀₆₂₅/Ge on Ge(110)", "substrate": "Ge", "face": "110", "method": "VASP. Each layer is strained to the substrate's lattice and relaxed in r²SCAN+rVV10. Its band edges are HSE06's, plus the shift that spin–orbit coupling gives the valence edge in r²SCAN. A superlattice of the two, relaxed in r²SCAN, lines them up. An alloy's conduction edge is the centre of its lowest unfolded valley. Its valence edge comes from the centre of its cell's three top levels, split again by the standard three-band formula, with its parents' calculated splitting under this strain and the cell's own strength of spin–orbit coupling.", "check_against_measurements": {"summary": "Against 14 measured junctions between families, the barrier for holes missed by 0.38 eV on average and by up to 0.75. Ten have germanium or its tin alloy as one side, six of them from one laboratory, and all ten steps came out too large in size. Only two join a III–V to a II–VI, and both came out about 0.2 eV too small. The other two, with silicon and copper chloride, came out 0.6 eV too small, and silicon-rich layers were left out of these rules after that was seen. Ten were measured on (001), where the offset depends on the interface's make-up, and all were calculated on (110). Barriers for electrons missed by 0.34 on average, their changes were no better than predicting none, and the gaps weren't scored.", "properties": {"barrier for holes": {"bar": "missed, with values 0.38 eV off on average against a bar of 0.34, though its error in a change is 0.17 where predicting no change has 0.49", "least_change_taken_as_resolved": "0.65 eV"}}, "failed": {"barrier for electrons": "an error in a change of 0.34 eV, against a bar of 0.17 and 0.33 for predicting no change"}}, "limits": "The atoms are at rest and the interfaces abrupt. Each layer is taken as coherent and uniform, whether or not it could be grown so. This method's gaps are mostly too small, by up to about 0.3 eV in cubic III–V compounds, 0.5 in cubic II–VI ones and 0.9 in ZnO, so it can close a narrow gap that is really open. Real interfaces between families mix and dope each other, which is left out. Against the centre of the top levels in cells of 256 atoms, in r²SCAN without spin–orbit coupling, an alloy's valence edge was mostly within 0.04 eV, but up to 0.12 too low in alloys of very unlike anions, whose highest, partly localised level lay up to 0.18 above it. The small cell also mixes the valleys, so the conduction edge can lie 0.3 eV above the cell's lowest level, and is then uncertain by about 0.1.", "definition": "A barrier is the step in energy that a carrier meets in passing from the first layer into the second, as the mean of the superlattice's two interfaces. For electrons it is the second layer's conduction edge less the first's, and for holes the first layer's valence edge less the second's.", "barriers_eV": {"HSE06": {"electrons": -0.244, "holes": -0.811}, "HSE06 with spin–orbit coupling": {"electrons": -0.244, "holes": -0.812}}, "alignment_as_calculated": "of type I, with both carriers in the second layer, though its smaller barrier is near enough to zero for the method's error to change the type", "first_layer": {"material": "Al0.3125Ga0.6875As0.9375P0.0625", "cell": "one special quasirandom structure of 32 atoms", "unstrained_a_by_Vegards_law_A": 5.642, "mean_strain_in_plane_percent": 0.14, "strain_along_growth_axis_percent": -0.06, "mean_tensile_stress_in_plane_GPa": 0.2, "mean_bond_lengths_A": {"Al–As": 2.448, "Al–P": 2.385, "Ga–As": 2.449, "Ga–P": 2.388}, "band_gap_eV": {"HSE06": 1.867, "HSE06 with spin–orbit coupling": 1.772}, "HSE06_valleys_above_conduction_edge_eV": {"Γ": [0.0], "X": [0.17, 0.17, 0.17], "L": [0.22, 0.19, 0.2, 0.21], "Δ": [0.21, 0.21, 0.2]}, "splitting_of_top_two_valence_bands_from_its_parents_under_this_strain_eV": 0.011, "small_cells_own_highest_level_above_the_valence_edge_eV": 0.002, "structure_before_relaxing": {"cell_A": [[7.99, 0.0, 0.0], [0.0, 11.3, 0.0], [0.0, 0.0, 7.972]], "symbols": ["Al", "As", "Ga", "As", "Al", "As", "Ga", "As", "Ga", "As", "Ga", "As", "Ga", "As", "Ga", "As", "Ga", "As", "Al", "As", "Al", "As", "Ga", "P", "Ga", "As", "Ga", "As", "Ga", "As", "Al", "As"], "positions_A": [[0.0, 0.0, 0.997], [0.0, 1.412, 2.99], [1.998, 2.825, 2.99], [1.998, 4.238, 0.997], [0.0, 0.0, 4.983], [0.0, 1.412, 6.976], [1.998, 2.825, 6.976], [1.998, 4.238, 4.983], [0.0, 5.65, 0.997], [0.0, 7.062, 2.99], [1.998, 8.475, 2.99], [1.998, 9.888, 0.997], [0.0, 5.65, 4.983], [0.0, 7.062, 6.976], [1.998, 8.475, 6.976], [1.998, 9.888, 4.983], [3.995, 0.0, 0.997], [3.995, 1.412, 2.99], [5.993, 2.825, 2.99], [5.993, 4.238, 0.997], [3.995, 0.0, 4.983], [3.995, 1.412, 6.976], [5.993, 2.825, 6.976], [5.993, 4.238, 4.983], [3.995, 5.65, 0.997], [3.995, 7.062, 2.99], [5.993, 8.475, 2.99], [5.993, 9.888, 0.997], [3.995, 5.65, 4.983], [3.995, 7.062, 6.976], [5.993, 8.475, 6.976], [5.993, 9.888, 4.983]]}, "structure_after_relaxing": {"cell_A": [[7.99, 0.0, 0.0], [0.0, 11.3, 0.0], [0.0, 0.0, 7.974]], "symbols": ["Al", "As", "Ga", "As", "Al", "As", "Ga", "As", "Ga", "As", "Ga", "As", "Ga", "As", "Ga", "As", "Ga", "As", "Al", "As", "Al", "As", "Ga", "P", "Ga", "As", "Ga", "As", "Ga", "As", "Al", "As"], "positions_A": [[-0.005, 0.015, 1.0], [-0.01, 1.428, 2.998], [1.999, 2.826, 2.991], [1.998, 4.239, 0.997], [0.001, 0.001, 4.981], [-0.009, 1.424, 6.971], [1.998, 2.827, 6.976], [1.999, 4.241, 4.983], [-0.002, 5.648, 0.994], [-0.007, 7.049, 2.997], [2.0, 8.459, 2.997], [1.996, 9.887, 0.996], [-0.042, 5.613, 4.987], [-0.008, 7.052, 6.971], [1.999, 8.457, 6.97], [1.996, 9.888, 4.985], [4.0, 0.01, 0.998], [4.005, 1.427, 2.999], [5.993, 2.867, 3.037], [5.993, 4.236, 0.999], [3.993, -0.004, 4.98], [4.002, 1.423, 6.968], [5.992, 2.864, 6.937], [5.992, 4.24, 4.987], [3.997, 5.648, 0.994], [4.003, 7.048, 2.998], [5.992, 8.471, 2.989], [5.996, 9.89, 0.995], [4.038, 5.613, 4.986], [4.003, 7.051, 6.969], [5.991, 8.473, 6.977], [5.993, 9.889, 4.985]]}}, "second_layer": {"material": "Ge", "cell": "four atoms", "unstrained_a_by_Vegards_law_A": 5.65, "mean_strain_in_plane_percent": 0.0, "strain_along_growth_axis_percent": -0.0, "mean_tensile_stress_in_plane_GPa": -0.1, "mean_bond_lengths_A": {"Ge–Ge": 2.447}, "band_gap_eV": {"HSE06": 0.812, "HSE06 with spin–orbit coupling": 0.716}, "HSE06_valleys_above_conduction_edge_eV": {"L": [-0.0, -0.0, 0.0, 0.0], "Γ": [0.09], "Δ": [0.24, 0.24, 0.24], "X": [0.44, 0.44, 0.44]}, "r2SCAN_splitting_of_top_two_valence_bands_eV": 0.0, "structure_before_relaxing": {"cell_A": [[3.995, 0.0, 0.0], [0.0, 5.65, 0.0], [0.0, 0.0, 3.995]], "symbols": ["Ge", "Ge", "Ge", "Ge"], "positions_A": [[0.0, 0.0, 0.999], [0.0, 1.412, 2.996], [1.998, 2.825, 2.996], [1.998, 4.238, 0.999]]}, "structure_after_relaxing": {"cell_A": [[3.995, 0.0, 0.0], [0.0, 5.65, 0.0], [0.0, 0.0, 3.995]], "symbols": ["Ge", "Ge", "Ge", "Ge"], "positions_A": [[0.0, 0.0, 0.999], [0.0, 1.412, 2.996], [1.998, 2.825, 2.996], [1.998, 4.238, 0.999]]}}, "superlattice_before_relaxing": {"cell_A": [[7.99, 0.0, 0.0], [0.0, 11.3, 0.0], [0.0, 0.0, 31.93]], "symbols": ["Al", "As", "Ga", "As", "Al", "As", "Ga", "As", "Ga", "As", "Ga", "As", "Ga", "As", "Ga", "As", "Ga", "As", "Al", "As", "Al", "As", "Ga", "P", "Ga", "As", "Ga", "As", "Ga", "As", "Al", "As", "Al", "As", "Ga", "As", "Al", "As", "Ga", "As", "Ga", "As", "Ga", "As", "Ga", "As", "Ga", "As", "Ga", "As", "Al", "As", "Al", "As", "Ga", "P", "Ga", "As", "Ga", "As", "Ga", "As", "Al", "As", "Ge", "Ge", "Ge", "Ge", "Ge", "Ge", "Ge", "Ge", "Ge", "Ge", "Ge", "Ge", "Ge", "Ge", "Ge", "Ge", "Ge", "Ge", "Ge", "Ge", "Ge", "Ge", "Ge", "Ge", "Ge", "Ge", "Ge", "Ge", "Ge", "Ge", "Ge", "Ge", "Ge", "Ge", "Ge", "Ge", "Ge", "Ge", "Ge", "Ge", "Ge", "Ge", "Ge", "Ge", "Ge", "Ge", "Ge", "Ge", "Ge", "Ge", "Ge", "Ge", "Ge", "Ge", "Ge", "Ge", "Ge", "Ge", "Ge", "Ge", "Ge", "Ge", "Ge", "Ge"], "positions_A": [[7.985, 0.015, 1.0], [7.98, 1.428, 2.998], [1.999, 2.826, 2.991], [1.998, 4.239, 0.997], [0.001, 0.001, 4.981], [7.982, 1.424, 6.971], [1.998, 2.827, 6.976], [1.999, 4.241, 4.983], [7.989, 5.648, 0.994], [7.984, 7.049, 2.997], [2.0, 8.459, 2.997], [1.996, 9.887, 0.996], [7.948, 5.613, 4.987], [7.982, 7.052, 6.971], [1.999, 8.457, 6.97], [1.996, 9.888, 4.985], [4.0, 0.01, 0.998], [4.005, 1.427, 2.999], [5.993, 2.867, 3.037], [5.993, 4.236, 0.999], [3.993, 11.296, 4.98], [4.002, 1.423, 6.968], [5.992, 2.864, 6.937], [5.992, 4.24, 4.987], [3.997, 5.648, 0.994], [4.003, 7.048, 2.998], [5.992, 8.471, 2.989], [5.996, 9.89, 0.995], [4.038, 5.613, 4.986], [4.003, 7.051, 6.969], [5.991, 8.473, 6.977], [5.993, 9.889, 4.985], [7.985, 0.015, 8.975], [7.98, 1.428, 10.972], [1.999, 2.826, 10.966], [1.998, 4.239, 8.972], [0.001, 0.001, 12.956], [7.982, 1.424, 14.945], [1.998, 2.827, 14.951], [1.999, 4.241, 12.958], [7.989, 5.648, 8.968], [7.984, 7.049, 10.971], [2.0, 8.459, 10.971], [1.996, 9.887, 8.97], [7.948, 5.613, 12.961], [7.982, 7.052, 14.945], [1.999, 8.457, 14.945], [1.996, 9.888, 12.959], [4.0, 0.01, 8.973], [4.005, 1.427, 10.974], [5.993, 2.867, 11.012], [5.993, 4.236, 8.973], [3.993, 11.296, 12.955], [4.002, 1.423, 14.942], [5.992, 2.864, 14.912], [5.992, 4.24, 12.962], [3.997, 5.648, 8.968], [4.003, 7.048, 10.972], [5.992, 8.471, 10.963], [5.996, 9.89, 8.97], [4.038, 5.613, 12.961], [4.003, 7.051, 14.944], [5.991, 8.473, 14.951], [5.993, 9.889, 12.959], [7.99, 0.0, 16.948], [7.99, 1.412, 18.945], [1.998, 2.825, 18.945], [1.998, 4.238, 16.948], [7.99, 0.0, 20.943], [7.99, 1.412, 22.941], [1.998, 2.825, 22.941], [1.998, 4.238, 20.943], [7.99, 0.0, 24.938], [7.99, 1.412, 26.936], [1.998, 2.825, 26.936], [1.998, 4.238, 24.938], [7.99, 0.0, 28.933], [7.99, 1.412, 30.931], [1.998, 2.825, 30.931], [1.998, 4.238, 28.933], [7.99, 5.65, 16.948], [7.99, 7.062, 18.945], [1.998, 8.475, 18.945], [1.998, 9.888, 16.948], [7.99, 5.65, 20.943], [7.99, 7.062, 22.941], [1.998, 8.475, 22.941], [1.998, 9.888, 20.943], [7.99, 5.65, 24.938], [7.99, 7.062, 26.936], [1.998, 8.475, 26.936], [1.998, 9.888, 24.938], [7.99, 5.65, 28.933], [7.99, 7.062, 30.931], [1.998, 8.475, 30.931], [1.998, 9.888, 28.933], [3.995, 0.0, 16.948], [3.995, 1.412, 18.945], [5.993, 2.825, 18.945], [5.993, 4.238, 16.948], [3.995, 0.0, 20.943], [3.995, 1.412, 22.941], [5.993, 2.825, 22.941], [5.993, 4.238, 20.943], [3.995, 0.0, 24.938], [3.995, 1.412, 26.936], [5.993, 2.825, 26.936], [5.993, 4.238, 24.938], [3.995, 0.0, 28.933], [3.995, 1.412, 30.931], [5.993, 2.825, 30.931], [5.993, 4.238, 28.933], [3.995, 5.65, 16.948], [3.995, 7.062, 18.945], [5.993, 8.475, 18.945], [5.993, 9.888, 16.948], [3.995, 5.65, 20.943], [3.995, 7.062, 22.941], [5.993, 8.475, 22.941], [5.993, 9.888, 20.943], [3.995, 5.65, 24.938], [3.995, 7.062, 26.936], [5.993, 8.475, 26.936], [5.993, 9.888, 24.938], [3.995, 5.65, 28.933], [3.995, 7.062, 30.931], [5.993, 8.475, 30.931], [5.993, 9.888, 28.933]]}, "superlattice_after_relaxing": {"cell_A": [[7.99, 0.0, 0.0], [0.0, 11.3, 0.0], [0.0, 0.0, 31.93]], "symbols": ["Al", "As", "Ga", "As", "Al", "As", "Ga", "As", "Ga", "As", "Ga", "As", "Ga", "As", "Ga", "As", "Ga", "As", "Al", "As", "Al", "As", "Ga", "P", "Ga", "As", "Ga", "As", "Ga", "As", "Al", "As", "Al", "As", "Ga", "As", "Al", "As", "Ga", "As", "Ga", "As", "Ga", "As", "Ga", "As", "Ga", "As", "Ga", "As", "Al", "As", "Al", "As", "Ga", "P", "Ga", "As", "Ga", "As", "Ga", "As", "Al", "As", "Ge", "Ge", "Ge", "Ge", "Ge", "Ge", "Ge", "Ge", "Ge", "Ge", "Ge", "Ge", "Ge", "Ge", "Ge", "Ge", "Ge", "Ge", "Ge", "Ge", "Ge", "Ge", "Ge", "Ge", "Ge", "Ge", "Ge", "Ge", "Ge", "Ge", "Ge", "Ge", "Ge", "Ge", "Ge", "Ge", "Ge", "Ge", "Ge", "Ge", "Ge", "Ge", "Ge", "Ge", "Ge", "Ge", "Ge", "Ge", "Ge", "Ge", "Ge", "Ge", "Ge", "Ge", "Ge", "Ge", "Ge", "Ge", "Ge", "Ge", "Ge", "Ge", "Ge", "Ge"], "positions_A": [[7.99, -0.036, 1.012], [7.977, 1.351, 3.026], [2.0, 2.742, 2.993], [1.997, 4.197, 1.016], [-0.0, -0.076, 4.999], [7.981, 1.348, 6.982], [1.997, 2.751, 6.969], [1.998, 4.167, 4.98], [7.989, 5.627, 0.968], [7.982, 6.961, 3.017], [2.0, 8.363, 3.013], [2.003, 9.837, 1.041], [7.945, 5.536, 5.003], [7.981, 6.98, 6.979], [1.999, 8.382, 6.967], [1.996, 9.813, 4.984], [3.997, -0.017, 0.979], [4.007, 1.348, 3.02], [5.991, 2.785, 3.053], [5.993, 4.196, 1.035], [3.994, 11.219, 4.993], [4.002, 1.348, 6.975], [5.991, 2.787, 6.939], [5.992, 4.164, 4.995], [3.997, 5.626, 0.967], [4.003, 6.957, 3.018], [5.99, 8.377, 2.993], [5.988, 9.841, 1.023], [4.04, 5.535, 5.004], [4.004, 6.979, 6.978], [5.991, 8.4, 6.972], [5.993, 9.814, 4.979], [7.986, -0.06, 8.981], [7.98, 1.352, 10.979], [1.998, 2.749, 10.951], [1.997, 4.164, 8.961], [0.002, -0.087, 12.955], [7.981, 1.382, 14.922], [1.998, 2.801, 14.977], [1.998, 4.154, 12.939], [7.989, 5.573, 8.971], [7.984, 6.975, 10.972], [1.999, 8.384, 10.956], [1.995, 9.814, 8.961], [7.947, 5.523, 12.95], [7.987, 6.999, 14.919], [1.997, 8.433, 14.965], [1.997, 9.805, 12.939], [3.999, -0.064, 8.975], [4.005, 1.351, 10.977], [5.992, 2.786, 10.994], [5.992, 4.162, 8.966], [3.992, 11.211, 12.953], [4.004, 1.382, 14.92], [5.992, 2.847, 14.924], [5.992, 4.158, 12.931], [3.996, 5.573, 8.971], [4.002, 6.974, 10.973], [5.991, 8.395, 10.945], [5.996, 9.819, 8.958], [4.037, 5.524, 12.951], [3.998, 6.999, 14.92], [5.993, 8.428, 14.947], [5.992, 9.809, 12.935], [7.983, 0.029, 16.974], [7.993, 1.499, 18.934], [1.998, 2.914, 18.952], [1.998, 4.264, 16.92], [7.99, 0.078, 20.933], [7.991, 1.49, 22.932], [1.998, 2.903, 22.947], [1.998, 4.317, 20.951], [7.99, 0.079, 24.931], [7.991, 1.491, 26.928], [1.998, 2.904, 26.946], [1.998, 4.315, 24.946], [7.99, 0.097, 28.93], [7.993, 1.432, 30.972], [1.994, 2.849, 30.895], [1.999, 4.327, 28.942], [7.991, 5.672, 16.984], [7.99, 7.157, 18.935], [1.998, 8.571, 18.944], [1.998, 9.918, 16.903], [7.99, 5.73, 20.931], [7.99, 7.139, 22.934], [1.998, 8.552, 22.947], [1.998, 9.966, 20.95], [7.991, 5.727, 24.933], [7.99, 7.14, 26.929], [1.997, 8.554, 26.948], [1.998, 9.965, 24.946], [7.991, 5.739, 28.93], [7.993, 7.095, 30.96], [1.999, 8.506, 30.903], [1.996, 9.981, 28.943], [4.002, 0.029, 16.974], [3.993, 1.499, 18.934], [5.993, 2.909, 18.937], [5.993, 4.266, 16.904], [3.996, 0.078, 20.933], [3.995, 1.49, 22.933], [5.993, 2.904, 22.943], [5.993, 4.314, 20.941], [3.996, 0.078, 24.933], [3.996, 1.491, 26.929], [5.993, 2.905, 26.949], [5.993, 4.314, 24.945], [3.996, 0.089, 28.929], [3.994, 1.442, 30.96], [5.998, 2.846, 30.908], [5.992, 4.326, 28.951], [3.995, 5.672, 16.984], [3.996, 7.157, 18.935], [5.993, 8.573, 18.948], [5.993, 9.911, 16.907], [3.996, 5.73, 20.93], [3.996, 7.139, 22.933], [5.993, 8.553, 22.949], [5.993, 9.965, 20.953], [3.995, 5.728, 24.932], [3.996, 7.141, 26.928], [5.994, 8.554, 26.946], [5.994, 9.965, 24.946], [3.995, 5.741, 28.928], [3.993, 7.094, 30.958], [5.992, 8.5, 30.896], [5.995, 9.979, 28.941]]}, "run_times": ["r²SCAN+rVV10 relaxation of a strained layer in VASP, 2 runs (4 to 32 atoms): 65 to 733 s each on 16 vCPUs (AMD EPYC, Intel Xeon).", "r²SCAN and HSE06 levels of a strained layer in VASP, 2 runs (4 to 32 atoms): 246 to 1,975 s each on 16 vCPUs (AMD EPYC, Intel Xeon).", "r²SCAN levels of a strained layer, without and with spin–orbit coupling, in VASP, 2 runs (4 to 32 atoms): 62 to 559 s each on 16 vCPUs (AMD EPYC, Intel Xeon).", "r²SCAN relaxation of the superlattice in VASP (128 atoms): 1,700 s on 60 vCPUs (AMD EPYC)."]}